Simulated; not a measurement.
{"material": "R-3m PdCoO₂(0001) on Pm-3m ScPt₃(111)", "family": "joints between two conductors", "design": {"substrate": "ScPt3", "film": "PdCoO2", "fit": 1}, "method": "One abrupt interface between two stoichiometric slabs in vacuum, at 0 K, with the film strained to the substrate. Indices are on the axes of each space group's standard setting. Each crystal was relaxed beforehand in r²SCAN+rVV10 in VASP. The learned potential PET-MAD ranked its faces and endings, and with D3 chose the arrangement, and but for magnetic metals and some other magnets set the film's thinning and inner displacements and each slab's far face, which DFT holds as they are. r²SCAN+rVV10 in our DFT code (PAW, 480 eV, dipole correction) relaxed up to 6 Å on each side of the interface, and the same atoms of each slab alone, for up to three pairs of endings. The values are those of the pair with the highest work of separation less the cost of its two cuts, which is the potential's less what the bare slabs gain in DFT.", "check_against_measurements": {"summary": "The works were compared with published values for 30 pairs. The 6 pairs of solid elements, whose values rest on estimated surface energies, were 0.27 J/m² off (root mean square), but the 24 of a metal on a carbide, nitride or boride, mostly measured as liquid drops and then raised by 28% (the median by which the solid metals' calculated surface energies exceed their liquids' measured surface tensions), were 1.3 J/m² too high on average, and their differences hardly beat predicting none (1.15 against 1.26 J/m²). The work functions of 41 faces, nearly all of elements, were 0.31 eV off, and 0.11 eV too low on average. Works between other compounds, and the distance, are unchecked. About a fifth of the library was added after this comparison: most of its magnets, ordered alloys and semimetals, every crystal of over 24 atoms, and those with Pr, Nd or a noble gas.", "properties": {"work of separation": {"bar": "missed, with an error in a change of 1.18 J/m², against a bar of 0.45 and 1.44 for predicting no change", "least_change_taken_as_resolved": "1.45 J/m²"}, "contact potential": {"bar": "missed, with an error in a change of 0.41 eV, against a bar of 0.30 and 0.82 for predicting no change", "least_change_taken_as_resolved": "0.45 eV"}}}, "warnings": ["Nothing tests how far the two crystals would react in time, or whether this interface could be grown. Other faces, endings or oxygen contents can give very different values."], "substrate": {"formula": "ScPt3", "space_group": "Pm-3m", "lattice_lengths_A": [3.973, 3.973, 3.973], "face": "(111)", "cells_in_the_ending": 1, "outer_planes_before_relaxing": "ScPt₃, ScPt₃ at 2.3 Å", "on_the_relaxed_bare_face": "each element's outermost atom lies at a depth of 0.0 Å for Sc and 0.1 Å for Pt", "bare_work_function_eV": 4.93}, "film": {"formula": "PdCoO2", "space_group": "R-3m", "lattice_lengths_A": [2.817, 2.817, 17.74], "face": "(0001)", "cells_in_the_ending": 1, "outer_planes_before_relaxing": "Pd, O at 2.0 Å, Co at 3.0 Å", "on_the_relaxed_bare_face": "each element's outermost atom lies at a depth of 0.0 Å for Pd, 2.0 Å for O and 3.0 Å for Co", "note": "The lattice lengths are the unstrained crystal's, and the bare levels the strained film's.", "bare_work_function_eV": 4.54}, "fit": "4 cells of PdCoO₂(0001) on 1 of ScPt₃(111), with [11-20] along [10-1], in 27.3 Å² and 56 atoms; the film is strained by −0.3% and −0.3% in the plane and +0.3% along its normal", "values": {"work_of_separation_J_per_m2": 4.79, "shortest_distance_across_A": 2.74, "contact_potential_eV": -0.39}, "standard_errors": {}, "definitions": {"work_of_separation_J_per_m2": "The energy to part the interface into two relaxed slabs, with the film still strained.", "shortest_distance_across_A": "The shortest distance between an atom of the substrate and one of the film.", "contact_potential_eV": "The film's work function less the substrate's, on the bare faces that join."}, "search": ["the learned potential PET-MAD, with D3's dispersion, relaxed 32 placings of 2 pairs of endings, and has a work of separation of 4.65 J/m² for this one", "ScPt₃ ends, before relaxing and in one cell of its face, in ScPt₃, ScPt₃ at 2.3 Å", "PdCoO₂ ends, before relaxing and in one cell of its face, in Pd, O at 2.0 Å, Co at 3.0 Å"], "other_endings": ["in the same DFT with PdCoO₂ ending in O, Co at 1.0 Å, O at 1.9 Å, which ranks 1.14 J/m² behind: contact potential +2.95 eV and work of separation 3.69 J/m², with a bare work function of 7.88 eV for PdCoO₂ and O–Sc nearest across (its joined cell's furthest atom, of Pt, moved 0.07 Å)"], "bonding": "shortest distance across 2.74 Å (Pd–Pt, the film's atom first); contacts within 1.17 times their covalent radii and 0.7 Å of both atoms' shortest: Pd–Pt 32.9 per nm² at 2.74–2.81 Å, Pd–Sc 11.0 per nm² at 2.77 Å", "structure": {"cell_A": [[5.619, 0.0, 0.0], [-2.81, 4.866, 0.0], [0.0, 0.0, 38.4]], "symbols": "Sc Pt Pt Pt Sc Pt Pt Pt Sc Pt Pt Pt Sc Pt Pt Pt Sc Pt Pt Pt Sc Pt Pt Pt O Co O Pd O Co O Pd O Co O Pd O Co O Pd O Co O Pd O Co O Pd O Co O Pd O Co O Pd", "substrate_atoms": 24, "positions_from_the_learned_potential_A": [[2.81, 1.63, 7.47], [-1.38, 4.04, 7.5], [-0.0, 1.66, 7.5], [1.38, 4.04, 7.5], [-0.0, 3.25, 9.74], [4.21, 0.82, 9.78], [2.81, 3.24, 9.78], [1.41, 0.82, 9.78], [0.0, 0.0, 12.05], [1.4, 2.43, 12.05], [2.81, 0.0, 12.05], [4.21, 2.43, 12.05], [2.81, 1.62, 14.34], [-1.4, 4.06, 14.34], [-0.0, 1.62, 14.34], [1.4, 4.06, 14.34], [0.0, 3.24, 16.66], [4.22, 0.81, 16.61], [2.81, 3.24, 16.61], [1.4, 0.81, 16.61], [2.81, 4.86, 18.92], [1.41, 2.43, 18.89], [2.81, 0.0, 18.89], [4.21, 2.43, 18.89], [4.21, 0.81, 30.93], [-0.0, 1.62, 30.06], [1.4, 2.43, 29.07], [1.4, 2.43, 27.11], [1.4, 2.43, 25.12], [4.21, 0.8, 24.16], [-0.0, 1.6, 23.21], [0.01, 1.65, 21.11], [1.4, 0.81, 30.93], [2.81, 1.62, 30.06], [4.21, 2.43, 29.07], [4.21, 2.43, 27.11], [-1.4, 2.43, 25.12], [1.4, 0.8, 24.16], [2.81, 1.62, 23.22], [2.82, 1.62, 21.17], [2.81, 3.24, 30.93], [-1.41, 4.05, 30.06], [-0.0, 4.86, 29.07], [-0.0, 4.86, 27.11], [-0.0, 4.86, 25.12], [2.81, 3.24, 24.16], [-1.41, 4.06, 23.21], [-1.37, 4.04, 21.11], [-0.0, 3.24, 30.93], [1.4, 4.05, 30.06], [2.81, 4.86, 29.07], [2.81, 4.86, 27.11], [2.81, 4.86, 25.12], [-0.0, 3.24, 24.15], [1.42, 4.06, 23.21], [1.38, 4.04, 21.11]], "relaxed_positions_A": [[2.81, 1.63, 7.47], [-1.38, 4.04, 7.5], [-0.0, 1.66, 7.5], [1.38, 4.04, 7.5], [-0.0, 3.25, 9.74], [4.21, 0.82, 9.78], [2.81, 3.24, 9.78], [1.41, 0.82, 9.78], [0.0, 0.0, 12.05], [1.4, 2.43, 12.05], [2.81, 0.0, 12.05], [4.21, 2.43, 12.05], [2.81, 1.62, 14.34], [-1.4, 4.06, 14.34], [0.0, 1.62, 14.34], [1.4, 4.06, 14.34], [0.01, 3.24, 16.63], [4.22, 0.81, 16.62], [2.82, 3.24, 16.62], [1.41, 0.81, 16.62], [2.82, 4.86, 18.91], [1.4, 2.43, 18.89], [2.82, -0.02, 18.9], [4.23, 2.43, 18.9], [4.22, 0.81, 30.96], [0.0, 1.62, 30.09], [1.41, 2.43, 29.1], [1.41, 2.43, 27.14], [1.41, 2.43, 25.14], [4.22, 0.8, 24.18], [0.01, 1.61, 23.22], [0.0, 1.65, 21.13], [1.41, 0.81, 30.96], [2.81, 1.62, 30.09], [4.22, 2.43, 29.1], [4.22, 2.43, 27.14], [-1.4, 2.43, 25.14], [1.41, 0.8, 24.18], [2.82, 1.62, 23.22], [2.81, 1.62, 21.18], [2.81, 3.25, 30.96], [-1.4, 4.06, 30.09], [0.0, 4.87, 29.1], [0.01, 4.86, 27.14], [0.01, 4.86, 25.14], [2.82, 3.24, 24.18], [-1.41, 4.05, 23.22], [-1.37, 4.03, 21.13], [0.0, 3.25, 30.96], [1.41, 4.06, 30.09], [2.81, 4.87, 29.1], [2.81, 4.86, 27.14], [2.82, 4.86, 25.15], [0.01, 3.24, 24.17], [1.42, 4.05, 23.22], [1.38, 4.04, 21.13]], "largest_force_eV_per_A": 0.021}, "run_times": ["structure search with the learned potential PET-MAD and D3 (56 atoms): 160 s on 16 vCPUs (AMD EPYC).", "r²SCAN+rVV10 relaxation of a slab in our DFT code, 5 runs (24 to 56 atoms): 47 to 145 s each on 16 vCPUs (AMD EPYC, Intel Xeon).", "r²SCAN+rVV10 single point of a slab in our DFT code, 5 runs (24 to 56 atoms): 69 to 340 s each on 16 vCPUs (Intel Xeon)."]}